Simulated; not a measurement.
{"material": "amorphous Si₈₆B₁₄ oxynitride with 79% N", "family": "silicate glasses and oxynitrides", "design": {"base": "Si", "second": "B", "second_percent": 14, "third": null, "third_percent": 0, "fourth": null, "fourth_percent": 0, "nitrogen": 79}, "nominal_atomic_percent": {"B": 5.87, "N": 45.86, "O": 12.19, "Si": 36.08}, "method": "One cell of this glass, which learned potentials quenched from the melt and DFT then relaxed. One cell's values scatter about the glass's. Springs kept the hot anions from pairing. So fast a quench leaves more disorder than a real glass has, and the composition may really crystallise or unmix. VASP then calculated the cells in r²SCAN+rVV10 at one k-point, without spin. A learned potential proposes how the ions follow a strain or a field, and directions in which it slides are pinned. That can leave one cell's modulus a fifth too high. The moduli are Voigt's averages, an upper bound. Neighbours are counted within 1.32 times the cation's usual distance to its three nearest anions, and their means are over the cations. The mean bond length averages each kind of bond's median. The formation energy is from the elements' crystals and molecules, with no correction. The electrons' responses are plain r²SCAN's. The spectrum is of independent electrons on a finer mesh, with the empty bands raised by HSE06's shift. Tauc's line is fitted where α is 30,000 to 200,000 per cm, and no gap is given where it ends well below the cells' lowest transitions. The index is at 633 nm, from ε∞ in a finite field, with that spectrum's dispersion.", "check_against_measurements": {"summary": "Against measurements on dense films and bulk glasses of oxides and oxynitrides, this method's mean error, and its root-mean-square error in a change, were: density 1% low and 5% (45 cases); Young's modulus 18% low and 21% (29 cases); index 1% high and 3% (34 cases); dielectric constant κ 3% low and 37% (76 cases); Tauc gap 13% low and 23% (31 cases, and 1 with no value). Over amorphous materials of all sorts, they were 1% high and 2% for 50 bond lengths, and 1% high and 13% for 53 coordination numbers. No formation energy or thermal conductivity was compared.", "properties": {"density": {"bar": "met", "least_change_taken_as_resolved": "12%"}, "Young's modulus": {"bar": "missed, with an error in a change of 21% (23% among films), against a bar of 11% and 64% for predicting no change", "least_change_taken_as_resolved": "26%"}, "refractive index": {"bar": "missed, with an error in a change of 4.1% among films, against a bar of 3.5% and 19% for predicting no change", "least_change_taken_as_resolved": "7%"}, "dielectric constant κ": {"bar": "missed, with an error in a change of 37% (45% among films), against a bar of 15% and 90% for predicting no change", "least_change_taken_as_resolved": "45%"}, "Tauc gap": {"bar": "missed, with an error in a change of 23%, against a bar of 9% and 39% for predicting no change", "least_change_taken_as_resolved": "26%"}, "mean bond length": {"bar": "missed, with an error in a change of 2.7% among films, against a bar of 2% and 22% for predicting no change", "least_change_taken_as_resolved": "4%"}, "mean coordination number": {"bar": "missed, with an error in a change of 13% (15% among films), against a bar of 10% and 69% for predicting no change", "least_change_taken_as_resolved": "17%"}}}, "caution": "Some of these results are doubtful; see the notes after them.", "atoms_in_the_cell": {"B": 6, "N": 46, "O": 12, "Si": 36}, "density_g_per_cm3": 2.861, "youngs_modulus_gpa": 218.182, "mean_coordination": 3.833, "mean_bond_length_angstrom": 1.692, "formation_energy_ev_per_atom": -1.368, "static_dielectric_constant": 7.039, "refractive_index": 1.93, "tauc_gap_ev": 4.741, "bulk_modulus_gpa": 148.202, "shear_modulus_gpa": 86.95, "electronic_dielectric_constant": 3.63, "hse06_gap_between_levels_at_gamma_ev": 4.052, "failures": [], "structure_from_the_learned_potential": {"cubic_cell_side_angstrom": 10.359, "positions_angstrom": {"B": [[1.87, 10.016, 8.936], [4.97, 6.439, 3.026], [6.645, 9.768, 2.945], [9.514, 5.93, 8.351], [6.061, 5.045, 4.642], [3.017, 2.759, 3.897]], "N": [[6.265, 4.294, 5.871], [6.044, 3.198, 1.441], [2.129, 3.725, 3.332], [4.98, 8.378, 10.227], [1.92, 8.526, 9.093], [9.149, 10.235, 1.118], [6.187, 3.958, 8.905], [7.339, 9.088, 8.436], [4.281, 5.767, 10.241], [1.715, 6.506, 0.661], [8.611, 2.752, 5.563], [6.533, 6.741, 8.517], [1.943, 5.588, 8.768], [0.368, 2.841, 7.069], [5.643, 9.02, 3.616], [5.874, 6.137, 1.96], [1.409, 9.197, 1.37], [7.02, 1.293, 9.892], [3.371, 8.071, 4.94], [2.704, 2.067, 5.124], [3.288, 0.039, 8.781], [7.884, 9.097, 3.395], [0.211, 9.758, 3.543], [7.991, 7.238, 5.708], [9.78, 6.646, 9.476], [7.002, 4.468, 3.652], [8.971, 1.19, 8.015], [9.397, 5.407, 7.138], [1.482, 6.558, 3.414], [3.953, 7.376, 2.433], [6.531, 0.617, 2.154], [4.398, 5.149, 7.591], [6.925, 0.806, 6.793], [1.245, 1.389, 1.7], [0.241, 7.831, 5.449], [6.101, 1.921, 4.472], [10.157, 5.019, 4.863], [4.288, 0.002, 5.921], [3.032, 10.187, 3.476], [6.002, 8.381, 6.043], [4.81, 2.241, 7.178], [0.22, 4.172, 1.948], [8.223, 5.06, 0.933], [0.8, 0.572, 9.346], [1.481, 10.225, 6.045], [9.731, 7.517, 1.861]], "O": [[9.117, 10.249, 5.661], [4.004, 2.314, 2.99], [5.084, 5.961, 4.317], [2.415, 4.252, 6.237], [4.116, 8.075, 7.669], [2.134, 6.592, 6.426], [8.574, 2.425, 1.516], [4.455, 2.132, 9.886], [9.981, 3.12, 9.8], [2.459, 2.378, 8.089], [2.458, 3.721, 0.542], [7.539, 7.721, 0.494]], "Si": [[6.596, 8.103, 9.594], [5.423, 3.817, 7.274], [5.596, 2.001, 2.757], [10.33, 1.982, 8.598], [1.587, 3.091, 1.796], [9.348, 3.708, 0.889], [2.769, 5.419, 7.288], [7.153, 3.219, 4.838], [1.858, 7.27, 4.996], [6.968, 8.312, 4.647], [0.839, 4.908, 3.442], [7.842, 1.023, 1.058], [6.81, 4.693, 1.942], [0.182, 9.57, 5.266], [9.744, 3.913, 6.165], [7.472, 0.466, 8.422], [9.555, 6.517, 5.658], [8.535, 1.209, 6.372], [1.213, 7.013, 9.453], [0.464, 0.188, 0.619], [8.803, 6.705, 0.674], [5.963, 2.706, 10.1], [1.121, 7.465, 1.924], [4.733, 7.024, 0.955], [3.973, 8.748, 3.482], [3.688, 8.772, 9.055], [3.827, 1.625, 8.491], [5.499, 1.187, 5.984], [2.641, 5.219, 10.319], [2.791, 0.356, 5.173], [2.001, 2.742, 6.554], [4.367, 8.687, 6.189], [7.059, 7.757, 7.184], [9.323, 9.13, 2.497], [5.385, 5.507, 8.929], [1.584, 10.323, 2.664]]}}, "structure_relaxed_by_dft": {"cubic_cell_side_angstrom": 10.354, "positions_angstrom": {"B": [[1.862, 10.003, 8.924], [4.974, 6.445, 3.036], [6.634, 9.75, 2.928], [9.488, 5.904, 8.355], [6.08, 5.048, 4.65], [3.011, 2.755, 3.896]], "N": [[6.283, 4.281, 5.872], [6.045, 3.196, 1.446], [2.131, 3.729, 3.33], [4.98, 8.381, 10.229], [1.913, 8.515, 9.09], [9.147, 10.226, 1.107], [6.189, 3.962, 8.905], [7.335, 9.097, 8.435], [4.296, 5.772, 10.238], [1.733, 6.502, 0.657], [8.624, 2.736, 5.528], [6.54, 6.749, 8.524], [1.962, 5.576, 8.76], [0.378, 2.867, 7.062], [5.63, 9.028, 3.628], [5.876, 6.136, 1.966], [1.409, 9.196, 1.366], [7.028, 1.3, 9.888], [3.366, 8.052, 4.952], [2.687, 2.064, 5.117], [3.29, 0.034, 8.783], [7.866, 9.051, 3.35], [0.206, 9.739, 3.543], [7.982, 7.238, 5.715], [9.775, 6.642, 9.461], [7.016, 4.47, 3.654], [8.971, 1.214, 7.996], [9.374, 5.392, 7.134], [1.481, 6.563, 3.414], [3.954, 7.383, 2.44], [6.527, 0.612, 2.152], [4.415, 5.163, 7.578], [6.91, 0.829, 6.8], [1.251, 1.39, 1.696], [0.226, 7.829, 5.447], [6.085, 1.917, 4.465], [10.147, 5.025, 4.855], [4.269, 0.003, 5.936], [3.01, 10.177, 3.498], [5.989, 8.373, 6.049], [4.792, 2.252, 7.173], [0.225, 4.172, 1.941], [8.216, 5.052, 0.92], [0.794, 0.564, 9.328], [1.446, 10.238, 6.052], [9.736, 7.509, 1.842]], "O": [[9.07, 10.216, 5.648], [3.989, 2.297, 2.973], [5.101, 5.966, 4.328], [2.46, 4.246, 6.225], [4.101, 8.06, 7.672], [2.089, 6.581, 6.436], [8.576, 2.418, 1.523], [4.465, 2.129, 9.879], [9.987, 3.107, 9.804], [2.446, 2.359, 8.089], [2.474, 3.72, 0.544], [7.534, 7.714, 0.497]], "Si": [[6.597, 8.113, 9.595], [5.429, 3.815, 7.274], [5.584, 1.993, 2.749], [10.344, 1.99, 8.579], [1.597, 3.091, 1.793], [9.346, 3.704, 0.891], [2.784, 5.423, 7.276], [7.153, 3.208, 4.825], [1.844, 7.266, 5.002], [6.962, 8.32, 4.652], [0.844, 4.91, 3.436], [7.841, 1.018, 1.06], [6.81, 4.69, 1.946], [0.161, 9.562, 5.265], [9.735, 3.911, 6.148], [7.48, 0.482, 8.416], [9.538, 6.516, 5.659], [8.524, 1.205, 6.353], [1.216, 6.994, 9.441], [0.464, 0.193, 0.61], [8.802, 6.696, 0.667], [5.971, 2.711, 10.099], [1.131, 7.458, 1.914], [4.739, 7.024, 0.967], [3.963, 8.748, 3.497], [3.682, 8.763, 9.061], [3.824, 1.619, 8.491], [5.482, 1.19, 5.982], [2.659, 5.217, 10.312], [2.77, 0.359, 5.191], [2.003, 2.75, 6.549], [4.359, 8.682, 6.195], [7.051, 7.758, 7.184], [9.319, 9.113, 2.483], [5.391, 5.514, 8.924], [1.578, 10.316, 2.664]]}}, "notes_on_the_results": {"known_limit": "Over the 6 cells of amorphous Si₈₆B₁₄ oxynitride with 79% N, 2 of the 35 B atoms have only two neighbours. The learned potential's fast quench often leaves such atoms, so boron's coordination here, and the properties that depend on it, needn't be a real glass's."}, "run_times": ["melt and quench on the learned potential PET-MAD-S 1.6 (with VASP's single points, to correct its pressure), 6 runs (98 to 100 atoms): 7,021 to 7,520 s each on 4 vCPUs (AMD EPYC).", "r²SCAN+rVV10 relaxation in VASP, 6 runs (98 to 100 atoms): 229 to 804 s each on 16 vCPUs (AMD EPYC, Intel Xeon).", "r²SCAN response to a field in VASP, 4 runs (100 atoms): 799 to 940 s each on 16 vCPUs (AMD EPYC).", "r²SCAN+rVV10 force constants in VASP, 4 runs (100 atoms): 348 to 524 s each on 16 vCPUs (AMD EPYC, Intel Xeon).", "r²SCAN+rVV10 elastic constants in VASP, 6 runs (98 to 100 atoms): 502 to 745 s each on 16 vCPUs (AMD EPYC, Intel Xeon).", "HSE06 levels in VASP, 4 runs (100 atoms): 111 to 133 s each on 16 vCPUs (AMD EPYC).", "r²SCAN optical spectrum in VASP, 4 runs (100 atoms): 405 to 610 s each on 16 vCPUs (AMD EPYC, Intel Xeon)."]}